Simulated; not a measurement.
{"formula": "La3ZnSn2", "space_group": "Pnma", "property": "magnetic ground state among collinear orders", "method": {"name": "r²SCAN", "program": "dft", "known_error": "On metals with no moment on V to Ni or in an f shell in our tests, it told rightly whether a magnet has a net moment or is an antiferromagnet in 4 of 7, gave moments to 7 of 18 that have no magnetic order, and made weak magnets' moments several times too large. Its competing phases and elements may have used any of our builds. Put on one zero, their energies agreed within 0.13 meV per atom in nine of ten, but about one magnetic run in fifty ended in another state."}, "notes": ["The moments are spins alone, and a site's is that within a sphere whose radius is about 0.4 of its atom's shortest bond.", "A label such as La1 counts that element's sites, in the structure's order.", "The values with spin–orbit coupling rest on a further run, with no atom moved and the spins started along c. All the others leave it out.", "The polarisation is averaged over about 0.1 eV.", "r²SCAN can give a metal moments that are too large, or that the real one lacks, and can choose the wrong order."], "caution": "Some of these results are doubtful; see the notes after them.", "structure": {"cell": {"a": 12.839, "b": 4.617, "c": 12.556}, "sites": [["La", "4c", 0.0533, 0.25, 0.1203], ["La", "4c", 0.2035, 0.25, 0.8013], ["La", "4c", 0.3752, 0.25, 0.0659], ["Zn", "4c", 0.146, 0.25, 0.3487], ["Sn", "4c", 0.3035, 0.25, 0.5013], ["Sn", "4c", 0.4729, 0.25, 0.8207]], "relaxed_in": "r²SCAN", "starting_structure": "a calculated one from the Alexandria database"}, "values": {"magnetic_order": "ferromagnetic", "kind_of_order_is_decided_in_this_method": false, "net_moment_μB_per_formula_unit": 1.04, "magnetisation_T": 0.065, "site_moments_μB": {"La1": 0.16, "La2": 0.11, "La3": 0.09}, "spin_polarisation_at_fermi_level_percent": 71, "with_spin_orbit": {"sizes_of_spin_moments_μB": {"La": 0.12}, "net_spin_moment_μB_per_formula_unit": 1.04}, "without_it_on_the_same_k_points": {"sizes_of_spin_moments_μB": {"La": 0.12}, "net_spin_moment_μB_per_formula_unit": 1.04}, "list_of_orders": [{"order": "parallel spins", "energy_meV_per_magnetic_atom": 0}, {"order": "spins opposed in half of the La1–La1 pairs at 7.20 Å", "energy_meV_per_magnetic_atom": 3.2}, {"order": "spins opposed in all of the La1–La1 pairs at 7.20 Å", "energy_meV_per_magnetic_atom": 5.0}, {"order": "no moments", "energy_meV_per_magnetic_atom": 34}]}, "ground_state": {"method": "r²SCAN", "program": "dft", "energy_above_hull_meV_per_atom": 34}, "notes_on_the_results": {"notes": ["By their coarse meshes of k-points, the list's energies can be several meV off.", "The magnetic order is undecided, since the lowest states are too close to rank with confidence. One of them has opposed spins and no net moment, and the values are for another.", "This is the lowest state found from 11 collinear starts. The list's distances and energies, per La, are from rougher runs with fewer k-points, on the structure relaxed from parallel spins. With the full k-points, and relaxed only where that promised a gain, the best other state lies 3.3 meV per La higher."]}}